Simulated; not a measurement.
{"formula": "CaYbC2Br", "space_group": "P-1", "property": "Bader charges", "method": {"name": "r²SCAN, with Bader's analysis of the density", "program": "our DFT code", "known_error": "In our tests on over 100 crystals, our DFT code's and VASP's mean charges of an element differed by 0.01 e in the median, and by about 0.3 e at most, in perchlorates, where our DFT code's match a calculation with all the electrons."}, "notes": ["Sites are numbered by element in the order of the structure's list, and are given only where an element's atoms differ by 0.05 e or more.", "A Bader charge is not an oxidation state: in a salt it's usually smaller, and in an alloy it also counts how the atoms share the space.", "Our own script averages the atoms' charges, and gives any maximum of the density on a bond between two like atoms of a non-metal or metalloid to those atoms.", "Electrons between the atoms, as in an electride, count as an atom's unless the density has a maximum there.", "The values leave out spin–orbit coupling.", "The remaining notes are on the crystal's structure and ground state.", "r²SCAN binds trivalent Yb too weakly, by about 0.6 eV for each Yb atom beyond its usual error, and divalent YbCl₂ by 0.4, in our tests against measurement. It also puts Yb's filled 4f levels too high, which narrows the gap of a compound of divalent Yb or closes it."], "values": {"mean_charges_e": {"Ca": 1.45, "Yb": 1.54, "C": -1.06, "Br": -0.86}, "charges_of_unlike_sites_e": {"C1": -1.1, "C2": -1.02}, "mean_basin_volumes_Å3": {"Ca": 13.6, "Yb": 16.3, "C": 16.3, "Br": 35.3}}, "structure": {"cell": {"a": 4.094, "b": 6.807, "c": 7.451, "alpha": 77.08, "beta": 75.03, "gamma": 89.06}, "sites": [["Ca", "2i", 0.1652, 0.3601, 0.2895], ["Yb", "2i", 0.4893, 0.145, 0.6802], ["C", "2i", 0.0982, 0.0327, 0.545], ["C", "2i", 0.3662, 0.5228, 0.5583], ["Br", "2i", 0.2492, 0.7603, 0.9989]], "relaxed_in": "r²SCAN", "starting_structure": "a calculated one from the Open Quantum Materials Database"}, "ground_state": {"method": "r²SCAN", "program": "our DFT code", "energy_above_hull_meV_per_atom": 46, "magnetic_order": "none"}, "notes_on_the_results": {"notes": ["The remaining notes are on the crystal's structure and ground state.", "Spin–orbit coupling takes the ground state's density of states at the Fermi level from 0.47 to 0.56 per eV per atom."]}, "run_times": {"this_property": ["Our DFT code, r²SCAN single point with Bader charges (10 atoms, 468 k-points): 40 s on 16 vCPUs (Intel Xeon)."]}}